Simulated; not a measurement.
{"formula": "Ba3FeSb2O9", "space_group": "C2/m", "property": "plasma frequency and Fermi velocity", "method": {"name": "r²SCAN+U (U = 2.5 eV on Fe)", "program": "The DFT code and BoltzTraP2 26.3.1", "known_error": "In our tests on 28 metals, its plasma frequencies missed the measured ones by 13% in the median and were mostly too high, most of all in the magnets Fe and FeSn, at 1.7 and 2.6 times the measured."}, "notes": ["BoltzTraP2 interpolated the bands from 716 irreducible k-points. The sums over the Fermi surface are at 300 K, without spin–orbit coupling. The plasma frequency is Drude's, unscreened. All electrons are taken to have one mean free path λ, which isn't calculated. Correlations that make electrons heavier are left out.", "These figures depend on the U, and this method can leave a real Mott insulator metallic.", "These are the figures of the magnetic order that is given, and can change much with that order.", "The remaining notes are on the crystal's structure and ground state.", "r²SCAN+U can choose the wrong magnetic order, or give one to a crystal that really has none.", "With a U, an order of the d orbitals can distort a crystal far more than it really does."], "caution": "The crystal's structure or ground state is in some doubt; see the notes after the results.", "values": {"plasma_frequency_eV": 0.81, "rms_fermi_velocity_1e5_m_per_s": 1.96, "resistivity_times_mean_free_path_1e-16_ohm_m2": 300, "lowest_plasma_frequency_eV": 0.71, "highest_plasma_frequency_eV": 0.89, "resistivity_times_mean_free_path_along_best_axis_1e-16_ohm_m2": 182, "resistivity_times_mean_free_path_along_worst_axis_1e-16_ohm_m2": 494}, "structure": {"cell": {"a": 9.984, "b": 5.827, "c": 7.146, "beta": 91.21}, "sites": [["Ba", "2a", 0, 0, 0], ["Ba", "4i", 0.3345, 0, 0.3441], ["Fe", "2c", 0, 0, 0.5], ["Sb", "4i", 0.3315, 0, 0.8292], ["O", "2b", 0, 0.5, 0], ["O", "4e", 0.25, 0.25, 0], ["O", "4i", 0.1654, 0, 0.6781], ["O", "8j", 0.09, 0.2586, 0.3211]], "relaxed_in": "r²SCAN+U (U = 2.5 eV on Fe)", "starting_structure": "a calculated one from the Alexandria database"}, "ground_state": {"method": "r²SCAN+U", "program": "dft", "energy_above_hull_meV_per_atom": 13, "magnetic_order": "antiferromagnetic"}, "notes_on_the_results": {"notes": ["The plasma frequency is 0.89 eV along b, 0.83 along a and 0.71 along c, with a root mean square of 0.81. On their own k-mesh, these sums have 0.091 states per eV and atom at the Fermi level.", "The resistivity times λ is 182 × 10⁻¹⁶ Ω m² along b, 404 along a and 494 along c, with a harmonic mean of 300.", "The remaining notes are on the crystal's structure and ground state.", "The crystal's relaxation began in space group P-3m1 with 15 atoms in the primitive cell, and didn't keep that symmetry.", "The ground state's Fermi level lies about 0.5 eV above a gap of about 0.9 eV, with 2 electrons between them for every 30 atoms.", "The crystal comes out as a metal with its U, which suits insulators: a U favours moments, and an order of charges or orbitals that would open a gap can be missed."]}, "run_times": {"this_property": ["r²SCAN+U single point with band energies, 6 runs (30 atoms, 256 k-points, spin-polarised): from 1.8 min (bands at 101 k-points) to 3.8 min (bands at 290 k-points) on 16 vCPUs (AMD EPYC), summing to 18 min.", "BoltzTraP2, band interpolation and Boltzmann transport, 3 runs (30 atoms, 4 bands): from 3 s (290 irreducible k-points) to 5 s (716 irreducible k-points) on 4 vCPUs, summing to 12 s.", "Together these used 4.8 vCPU-hours."]}}